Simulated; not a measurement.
{"formula": "AgVO3", "space_group": "C2/c", "property": "band gap", "method": {"name": "HSE06, without phonons or spin–orbit coupling, but for the values that name the coupling", "program": "dft", "known_error": "In our tests on 25 oxides of early transition metals to which it gave 2 to 4 eV, HSE06 missed the measured gap, mostly an edge of absorption, by 0.4 eV on average, and was usually too wide."}, "notes": ["HSE06's band edges were sought on its k-mesh, at points where the ground state's bands lie at or near their edges, and where its own levels pointed to a narrower gap. So a place that symmetry doesn't fix is usually taken from those bands, and is only rough.", "Coordinates of k are in the reciprocal axes of the conventional cell."], "caution": "The crystal's structure or ground state is in some doubt; see the notes after the results.", "values": {"band_gap_eV": 3.13, "gap_type": "indirect", "valence_top_at": "Γ", "conduction_bottom_at": "near k = (1.13, 0, −0.32)", "least_direct_gap_eV": 3.35, "least_direct_gap_at": "near k = (0, 0.13, 0)", "band_gap_with_spin_orbit_eV": 3.09}, "structure": {"cell": {"a": 10.722, "b": 9.977, "c": 5.771, "beta": 110.77}, "sites": [["Ag", "4e", 0, 0.0881, 0.25], ["Ag", "4e", 0, 0.759, 0.25], ["V", "8f", 0.1849, 0.4167, 0.2339], ["O", "8f", 0.1305, 0.2628, 0.1414], ["O", "8f", 0.1492, 0.0815, 0.6573], ["O", "8f", 0.1313, 0.4674, 0.48]], "relaxed_in": "r²SCAN", "starting_structure": "a measured one from the Crystallography Open Database"}, "ground_state": {"method": "r²SCAN", "program": "dft", "energy_above_hull_meV_per_atom": 5, "band_gap_eV": 2.0, "magnetic_order": "none"}, "notes_on_the_results": {"notes": ["The gap with spin–orbit coupling is HSE06's, less the 0.04 eV that the coupling takes from the gap in r²SCAN on this structure.", "The remaining notes are on the crystal's structure and ground state.", "The crystal's relaxation moved far from the starting structure.", "The crystal lies 5 meV per atom above another structure of this formula, one from the Materials Project in space group Cm."]}, "run_times": {"this_property": ["HSE06 single point with band energies (20 atoms, 36 k-points, bands at 7 k-points): 39 s on 16 vCPUs (AMD EPYC).", "r²SCAN+SOC single point with band energies (20 atoms, 36 k-points, with a search for the band edges over many further k-points): 21 s on 16 vCPUs (AMD EPYC).", "Together these used 16 vCPU-minutes.", "Of these, the runs added for a study of the band edges with spin–orbit coupling (methods run: r²SCAN+SOC) used 5.6 vCPU-minutes.", "A calculation may also rest on runs that weren't added for it."]}}